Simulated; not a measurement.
{"material": "Fm-3m ZrN(100) on P4/mmm Sr₂Nb₅O₉(001)", "family": "joints between two conductors", "design": {"substrate": "Sr2Nb5O9", "film": "ZrN", "fit": 1}, "method": "One abrupt interface between two stoichiometric slabs in vacuum, at 0 K, with the film strained to the substrate. Indices are on the axes of each space group's standard setting. Each crystal was relaxed beforehand in r²SCAN+rVV10 in VASP. The learned potential PET-MAD ranked its faces and endings, and with D3 chose the arrangement, and but for magnetic metals and some other magnets set the film's thinning and inner displacements and each slab's far face, which DFT holds as they are. r²SCAN+rVV10 in our DFT code (PAW, 480 eV, dipole correction) relaxed up to 6 Å on each side of the interface, and the same atoms of each slab alone, for up to three pairs of endings. The values are those of the pair with the highest work of separation less the cost of its two cuts, which is the potential's less what the bare slabs gain in DFT.", "check_against_measurements": {"summary": "The works were compared with published values for 30 pairs. The 6 pairs of solid elements, whose values rest on estimated surface energies, were 0.27 J/m² off (root mean square), but the 24 of a metal on a carbide, nitride or boride, mostly measured as liquid drops and then raised by 28% (the median by which the solid metals' calculated surface energies exceed their liquids' measured surface tensions), were 1.3 J/m² too high on average, and their differences hardly beat predicting none (1.15 against 1.26 J/m²). The work functions of 41 faces, nearly all of elements, were 0.31 eV off, and 0.11 eV too low on average. Works between other compounds, and the distance, are unchecked. About a fifth of the library was added after this comparison: most of its magnets, ordered alloys and semimetals, every crystal of over 24 atoms, and those with Pr, Nd or a noble gas.", "properties": {"work of separation": {"bar": "missed, with an error in a change of 1.18 J/m², against a bar of 0.45 and 1.44 for predicting no change", "least_change_taken_as_resolved": "1.45 J/m²"}, "contact potential": {"bar": "missed, with an error in a change of 0.41 eV, against a bar of 0.30 and 0.82 for predicting no change", "least_change_taken_as_resolved": "0.45 eV"}}}, "warnings": ["Nothing tests how far the two crystals would react in time, or whether this interface could be grown. Other faces, endings or oxygen contents can give very different values."], "substrate": {"formula": "Sr2Nb5O9", "space_group": "P4/mmm", "lattice_lengths_A": [4.14, 4.14, 12.001], "face": "(001)", "cells_in_the_ending": 1, "outer_planes_before_relaxing": "NbO₂, Nb₂O at 2.1 Å", "on_the_relaxed_bare_face": "each element's outermost atom lies at a depth of 0.0 Å for O, 0.1 Å for Nb and 5.9 Å for Sr", "bare_work_function_eV": 2.95}, "film": {"formula": "ZrN", "space_group": "Fm-3m", "lattice_lengths_A": [4.58, 4.58, 4.58], "face": "(100)", "cells_in_the_ending": 1, "outer_planes_before_relaxing": "ZrN, ZrN at 2.3 Å", "on_the_relaxed_bare_face": "each element's outermost atom lies at a depth of 0.0 Å for N and 0.2 Å for Zr", "note": "The lattice lengths are the unstrained crystal's, and the bare levels the strained film's.", "bare_work_function_eV": 2.17}, "fit": "8 cells of ZrN(100) on 5 of Sr₂Nb₅O₉(001), with [010] along [120], in 85.7 Å² and 176 atoms; the film is strained by +1.1% and +1.1% in the plane and −0.1% along its normal", "values": {"work_of_separation_J_per_m2": 1.38, "shortest_distance_across_A": 2.3, "contact_potential_eV": -0.77}, "standard_errors": {}, "definitions": {"work_of_separation_J_per_m2": "The energy to part the interface into two relaxed slabs, with the film still strained.", "shortest_distance_across_A": "The shortest distance between an atom of the substrate and one of the film.", "contact_potential_eV": "The film's work function less the substrate's, on the bare faces that join."}, "search": ["the learned potential PET-MAD, with D3's dispersion, relaxed 32 placings of 2 pairs of endings, and has a work of separation of 1.33 J/m² for this one", "Sr₂Nb₅O₉ ends, before relaxing and in one cell of its face, in NbO₂, Nb₂O at 2.1 Å", "ZrN ends, before relaxing and in one cell of its face, in ZrN, ZrN at 2.3 Å"], "other_endings": ["in the same DFT with Sr₂Nb₅O₉ ending in SrO, NbO₂ at 2.0 Å, which ranks 0.30 J/m² behind: contact potential +0.41 eV and work of separation 1.06 J/m², with a bare work function of 1.76 eV for Sr₂Nb₅O₉ and Zr–O nearest across (its joined cell's furthest atom, of O, moved 0.71 Å)"], "bonding": "shortest distance across 2.30 Å (N–Nb, the film's atom first); contacts within 1.17 times their covalent radii and 0.7 Å of both atoms' shortest: N–Nb 1.2 per nm² at 2.30 Å, Zr–O 9.3 per nm² at 2.40–2.59 Å, Zr–Nb 4.7 per nm² at 2.85–2.86 Å", "structure": {"cell_A": [[4.14, 8.28, 0.0], [-8.28, 4.14, 0.0], [0.0, 0.0, 38.4]], "symbols": "Sr O Nb O O O Sr O O Nb Nb Nb O Nb O O Sr O Nb O O O Sr O O Nb Nb Nb O Nb O O Sr O Nb O O O Sr O O Nb Nb Nb O Nb O O Sr O Nb O O O Sr O O Nb Nb Nb O Nb O O Sr O Nb O O O Sr O O Nb Nb Nb O Nb O O Zr N Zr N Zr N Zr N Zr N Zr N Zr N Zr N Zr N Zr N Zr N Zr N Zr N Zr N Zr N Zr N Zr N Zr N Zr N Zr N Zr N Zr N Zr N Zr N Zr N Zr N Zr N Zr N Zr N Zr N Zr N Zr N Zr N Zr N Zr N Zr N Zr N Zr N Zr N Zr N Zr N Zr N Zr N Zr N Zr N Zr N Zr N Zr N", "substrate_atoms": 80, "positions_from_the_learned_potential_A": [[-4.12, 4.14, 7.52], [-2.09, 6.19, 7.18], [-2.07, 6.21, 9.13], [-4.14, 6.21, 9.13], [-2.06, 4.14, 9.13], [-2.08, 6.2, 11.09], [-4.14, 4.14, 11.31], [-4.14, 6.21, 13.04], [-2.08, 4.14, 13.06], [-2.07, 6.21, 13.18], [-4.14, 6.21, 15.22], [-2.05, 4.13, 15.21], [-4.13, 4.15, 15.11], [-2.06, 6.15, 17.18], [-4.19, 6.17, 17.31], [-1.81, 4.12, 17.37], [-4.12, 8.28, 7.52], [-2.09, 10.33, 7.18], [-2.07, 10.35, 9.13], [-4.14, 10.35, 9.13], [-2.06, 8.28, 9.13], [-2.08, 10.34, 11.09], [-4.14, 8.28, 11.31], [-4.14, 10.34, 13.04], [-2.08, 8.28, 13.03], [-2.07, 10.35, 13.18], [-4.14, 10.35, 15.22], [-2.07, 8.27, 15.22], [-4.14, 8.28, 15.16], [-2.0, 10.35, 17.18], [-4.09, 10.38, 17.31], [-2.03, 8.23, 17.31], [-8.26, 4.14, 7.52], [-6.24, 6.19, 7.18], [-6.21, 6.21, 9.13], [-0.0, 2.07, 9.13], [-6.2, 4.14, 9.13], [-6.22, 6.2, 11.09], [-8.28, 4.14, 11.31], [-0.0, 2.08, 13.06], [-6.21, 4.14, 12.95], [-6.21, 6.21, 13.18], [-0.01, 2.05, 15.21], [-6.21, 4.13, 15.12], [4.13, 8.27, 15.1], [-6.28, 6.21, 17.2], [-0.02, 1.8, 17.37], [-6.21, 4.14, 17.09], [0.02, 4.14, 7.52], [2.05, 6.19, 7.18], [2.07, 6.21, 9.13], [-0.0, 6.21, 9.13], [-6.2, 8.28, 9.13], [2.06, 6.2, 11.09], [0.01, 4.14, 11.31], [-0.0, 6.21, 12.95], [-6.21, 8.28, 13.04], [2.07, 6.2, 13.18], [0.0, 6.21, 15.12], [2.07, 4.14, 15.23], [0.01, 4.13, 15.11], [2.08, 6.28, 17.2], [0.0, 6.21, 17.09], [2.03, 4.19, 17.32], [0.02, 8.28, 7.52], [-2.09, 2.05, 7.18], [-2.07, 2.07, 9.13], [-0.0, 10.35, 9.13], [2.08, 8.28, 9.13], [-2.08, 2.06, 11.09], [0.01, 8.28, 11.31], [0.0, 10.34, 13.06], [2.08, 8.28, 13.06], [-2.07, 2.07, 13.21], [-4.14, 2.09, 15.21], [2.05, 8.28, 15.21], [-0.01, 8.29, 15.1], [-2.07, 2.07, 17.33], [-4.12, 2.33, 17.37], [1.81, 8.3, 17.37], [-3.11, 5.15, 31.03], [-2.07, 7.22, 31.22], [-5.18, 6.18, 28.85], [-3.11, 5.15, 28.88], [-3.11, 5.15, 26.58], [-4.15, 3.08, 26.58], [-5.18, 6.19, 24.29], [-3.11, 5.15, 24.29], [-3.1, 5.14, 22.02], [-5.18, 6.18, 22.0], [-5.0, 6.16, 19.79], [-3.08, 5.15, 19.77], [-1.04, 9.29, 31.03], [-4.14, 3.08, 31.22], [-3.11, 10.32, 28.85], [-1.04, 9.29, 28.88], [-1.04, 9.29, 26.58], [-2.08, 7.22, 26.58], [-3.11, 10.33, 24.29], [-1.04, 9.29, 24.29], [-1.03, 9.31, 22.02], [-3.12, 10.33, 22.0], [-3.29, 10.35, 19.79], [-1.04, 9.33, 19.76], [-2.08, 2.05, 31.03], [-1.04, 4.12, 31.22], [-4.15, 3.08, 28.85], [-2.08, 2.05, 28.88], [-2.08, 2.05, 26.58], [1.03, 8.26, 26.58], [-4.15, 3.08, 24.29], [-2.08, 2.05, 24.29], [-2.08, 2.05, 21.96], [-4.14, 3.08, 21.94], [-4.23, 3.03, 19.68], [-2.08, 2.05, 19.63], [1.03, 3.08, 31.03], [2.07, 5.15, 31.22], [-1.04, 4.11, 28.85], [1.03, 3.08, 28.88], [1.03, 3.08, 26.58], [-0.01, 1.01, 26.58], [-1.04, 4.12, 24.29], [1.03, 3.08, 24.29], [1.02, 3.06, 22.01], [-1.05, 4.11, 21.94], [-1.1, 4.2, 19.68], [1.03, 3.04, 19.75], [-0.01, 6.19, 31.03], [1.03, 8.26, 31.22], [-2.08, 7.22, 28.85], [-0.01, 6.19, 28.88], [-0.01, 6.19, 26.58], [-1.04, 4.12, 26.58], [-2.08, 7.22, 24.29], [-0.01, 6.19, 24.29], [-0.01, 6.18, 22.01], [-2.07, 7.22, 22.0], [-2.05, 7.4, 19.79], [-0.01, 6.19, 19.8], [3.1, 7.22, 31.03], [-0.0, 1.01, 31.22], [1.03, 8.25, 28.85], [3.1, 7.22, 28.88], [3.1, 7.22, 26.58], [2.06, 5.15, 26.58], [1.03, 8.26, 24.29], [3.1, 7.22, 24.29], [3.08, 7.23, 22.01], [1.03, 8.26, 21.94], [1.07, 8.18, 19.68], [3.06, 7.22, 19.75], [-6.22, 4.12, 31.03], [-5.18, 6.19, 31.22], [-0.01, 1.01, 28.85], [-6.22, 4.12, 28.88], [-6.22, 4.12, 26.58], [-3.11, 10.33, 26.58], [-0.01, 1.01, 24.29], [-6.22, 4.12, 24.29], [-6.22, 4.11, 22.01], [-0.01, 1.02, 21.93], [0.08, 1.06, 19.68], [-6.22, 4.11, 19.8], [-4.15, 8.26, 31.03], [-3.11, 10.33, 31.22], [2.06, 5.15, 28.85], [-4.15, 8.26, 28.88], [-4.15, 8.26, 26.58], [-5.18, 6.19, 26.58], [2.06, 5.15, 24.29], [-4.15, 8.26, 24.29], [-4.15, 8.25, 22.05], [2.06, 5.15, 22.0], [2.03, 4.97, 19.78], [-4.14, 8.26, 19.79]], "relaxed_positions_A": [[-4.12, 4.14, 7.52], [-2.09, 6.19, 7.18], [-2.07, 6.21, 9.13], [-4.14, 6.21, 9.13], [-2.06, 4.14, 9.13], [-2.08, 6.2, 11.09], [-4.14, 4.14, 11.31], [-4.14, 6.21, 13.03], [-2.07, 4.13, 13.04], [-2.08, 6.21, 13.18], [-4.14, 6.21, 15.2], [-2.06, 4.14, 15.19], [-4.13, 4.14, 15.12], [-2.08, 6.14, 17.15], [-4.19, 6.18, 17.29], [-1.85, 4.12, 17.33], [-4.12, 8.28, 7.52], [-2.09, 10.33, 7.18], [-2.07, 10.35, 9.13], [-4.14, 10.35, 9.13], [-2.06, 8.28, 9.13], [-2.08, 10.34, 11.09], [-4.14, 8.28, 11.31], [-4.14, 10.35, 13.03], [-2.07, 8.28, 13.03], [-2.07, 10.34, 13.18], [-4.14, 10.35, 15.19], [-2.07, 8.28, 15.19], [-4.14, 8.28, 15.16], [-2.01, 10.33, 17.15], [-4.08, 10.37, 17.28], [-2.05, 8.23, 17.28], [-8.26, 4.14, 7.52], [-6.24, 6.19, 7.18], [-6.21, 6.21, 9.13], [-0.0, 2.07, 9.13], [-6.2, 4.14, 9.13], [-6.22, 6.2, 11.09], [-8.28, 4.14, 11.31], [-0.01, 2.06, 13.04], [-6.21, 4.14, 12.97], [-6.21, 6.21, 13.18], [-0.0, 2.05, 15.19], [-6.21, 4.14, 15.12], [4.12, 8.27, 15.12], [-6.28, 6.23, 17.16], [-0.02, 1.85, 17.32], [-6.21, 4.14, 17.11], [0.02, 4.14, 7.52], [2.05, 6.19, 7.18], [2.07, 6.21, 9.13], [-0.0, 6.21, 9.13], [-6.2, 8.28, 9.13], [2.06, 6.2, 11.09], [0.01, 4.14, 11.31], [-0.0, 6.21, 12.97], [-6.21, 8.28, 13.03], [2.07, 6.21, 13.18], [-0.0, 6.21, 15.12], [2.07, 4.14, 15.19], [0.0, 4.12, 15.12], [2.09, 6.28, 17.16], [0.0, 6.21, 17.11], [2.04, 4.2, 17.29], [0.02, 8.28, 7.52], [-2.09, 2.05, 7.18], [-2.07, 2.07, 9.13], [-0.0, 10.35, 9.13], [2.08, 8.28, 9.13], [-2.08, 2.06, 11.09], [0.01, 8.28, 11.31], [0.0, 10.35, 13.04], [2.06, 8.28, 13.04], [-2.07, 2.07, 13.19], [-4.14, 2.08, 15.18], [2.05, 8.28, 15.18], [-0.01, 8.29, 15.12], [-2.07, 2.07, 17.3], [-4.13, 2.28, 17.33], [1.85, 8.29, 17.33], [-3.11, 5.15, 30.98], [-2.08, 7.22, 31.18], [-5.18, 6.19, 28.81], [-3.11, 5.15, 28.84], [-3.11, 5.15, 26.54], [-4.15, 3.08, 26.54], [-5.18, 6.19, 24.25], [-3.11, 5.15, 24.25], [-3.1, 5.13, 21.99], [-5.18, 6.18, 21.93], [-5.03, 6.15, 19.72], [-3.12, 5.11, 19.76], [-1.04, 9.29, 30.98], [-4.15, 3.08, 31.18], [-3.11, 10.33, 28.81], [-1.04, 9.29, 28.84], [-1.04, 9.29, 26.54], [-2.08, 7.22, 26.54], [-3.11, 10.33, 24.25], [-1.04, 9.29, 24.25], [-1.03, 9.31, 21.99], [-3.12, 10.33, 21.93], [-3.26, 10.36, 19.72], [-1.0, 9.29, 19.76], [-2.08, 2.05, 30.98], [-1.04, 4.12, 31.18], [-4.15, 3.08, 28.81], [-2.08, 2.05, 28.84], [-2.08, 2.05, 26.54], [1.03, 8.26, 26.54], [-4.15, 3.08, 24.25], [-2.08, 2.05, 24.25], [-2.08, 2.05, 21.96], [-4.16, 3.08, 21.87], [-4.24, 3.01, 19.61], [-2.08, 2.05, 19.6], [1.03, 3.08, 30.98], [2.06, 5.15, 31.18], [-1.04, 4.12, 28.81], [1.03, 3.08, 28.84], [1.03, 3.08, 26.54], [-0.01, 1.01, 26.54], [-1.04, 4.12, 24.25], [1.03, 3.08, 24.25], [1.01, 3.06, 21.99], [-1.05, 4.13, 21.87], [-1.12, 4.21, 19.61], [0.99, 3.08, 19.75], [-0.01, 6.19, 30.98], [1.03, 8.26, 31.18], [-2.08, 7.22, 28.81], [-0.01, 6.19, 28.84], [-0.01, 6.19, 26.54], [-1.04, 4.12, 26.54], [-2.08, 7.22, 24.25], [-0.01, 6.19, 24.25], [-0.01, 6.18, 21.99], [-2.08, 7.22, 21.93], [-2.04, 7.37, 19.72], [-0.01, 6.19, 19.8], [3.1, 7.22, 30.98], [-0.01, 1.01, 31.18], [1.03, 8.26, 28.81], [3.1, 7.22, 28.84], [3.1, 7.22, 26.54], [2.06, 5.15, 26.54], [1.03, 8.26, 24.25], [3.1, 7.22, 24.25], [3.08, 7.24, 21.99], [1.03, 8.24, 21.87], [1.1, 8.17, 19.62], [3.09, 7.26, 19.75], [-6.22, 4.12, 30.98], [-5.18, 6.19, 31.18], [-0.01, 1.01, 28.81], [-6.22, 4.12, 28.84], [-6.22, 4.12, 26.54], [-3.11, 10.33, 26.54], [-0.01, 1.01, 24.25], [-6.22, 4.12, 24.25], [-6.22, 4.12, 21.99], [0.0, 1.02, 21.86], [0.09, 1.09, 19.61], [-6.22, 4.12, 19.8], [-4.15, 8.26, 30.98], [-3.11, 10.33, 31.18], [2.06, 5.15, 28.81], [-4.15, 8.26, 28.84], [-4.15, 8.26, 26.54], [-5.18, 6.19, 26.54], [2.06, 5.15, 24.25], [-4.15, 8.26, 24.25], [-4.15, 8.26, 22.04], [2.06, 5.15, 21.92], [2.02, 5.0, 19.71], [-4.15, 8.26, 19.79]], "largest_force_eV_per_A": 0.057}, "run_times": ["structure search with the learned potential PET-MAD and D3 (176 atoms): 329 s on 16 vCPUs (Intel Xeon).", "r²SCAN+rVV10 relaxation of a slab in our DFT code, 3 runs (80 to 176 atoms): 385 to 2,031 s each on 16 vCPUs (Intel Xeon).", "r²SCAN+rVV10 single point of a slab in our DFT code, 4 runs (80 to 176 atoms): 76 to 1,397 s each on 16 vCPUs (AMD EPYC, Intel Xeon).", "r²SCAN+rVV10 relaxation of a slab in our DFT code, 2 runs (96 to 176 atoms): 92 to 469 s each on 16 vCPUs (Intel Xeon).", "r²SCAN+rVV10 single point of a slab in our DFT code (80 atoms): 403 s on 16 vCPUs (Intel Xeon)."]}